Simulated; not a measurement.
{"formula": "Ti3SnO8", "space_group": "Immm", "property": "quasiparticle band gap", "method": {"name": "G₀W₀ from r²SCAN with the DFT code's correction for the incomplete basis, without phonons or spin–orbit coupling, but for the values that name the coupling", "program": "The DFT code, with the basis correction from", "known_error": "In our tests on 28 compounds of Ti, V or Cr, G₀W₀ from r²SCAN with the basis correction and the self-energy's diagonal alone missed 9 measured band gaps by 0.3 eV on average (by 6% in the median) and by 0.9 at worst, and was too wide in 7 and too narrow in 2. It lay from 0.27 eV below to 2.61 eV above the 19 measured optical gaps, which excitons can lower, and differed from them by 32% in the median. Spin–orbit coupling was included in 24 of those tests."}, "notes": ["For the gap with spin–orbit coupling, each band edge is moved as the coupling moves it in r²SCAN.", "Excitons absorb light below this gap: by some tens of meV in a covalent semiconductor, by up to several tenths of an eV in an oxide, and by 1 to 4 eV where molecular ions or separate groups, such as NO₂⁻ or VO₄³⁻, hold them.", "The remaining notes are on the crystal's structure and ground state.", "Another structure of this formula, one from Alexandria in space group P2, lies 14 meV per atom below the crystal."], "structure": {"cell": {"a": 6.032, "b": 6.565, "c": 6.568}, "sites": [["Ti", "2a", 0, 0, 0], ["Ti", "4f", 0.2513, 0.5, 0], ["Sn", "2b", 0, 0.5, 0.5], ["O", "4i", 0, 0, 0.3072], ["O", "4j", 0.5, 0, 0.3105], ["O", "8n", 0.2384, 0.1997, 0]], "relaxed_in": "r²SCAN", "starting_structure": "an ordered model of a disordered alloy, made by putting other elements into a structure from the Materials Project or the Crystallography Open Database and relaxing it with the learned potential PET-OMat"}, "values": {"band_gap_eV": 3.28, "gap_type": "direct", "valence_top_at": "Γ", "conduction_bottom_at": "Γ", "least_direct_gap_eV": 3.28, "numerical_error_eV": 0.25, "quasiparticle_weight_at_valence_top": 0.73, "quasiparticle_weight_at_conduction_bottom": 0.75, "gap_between_the_same_states_in_r²SCAN_eV": 2.21, "gap_between_the_same_states_with_bare_exchange_eV": 14.5, "band_gap_with_spin_orbit_eV": 3.28, "least_direct_gap_with_spin_orbit_eV": 3.28}, "ground_state": {"method": "r²SCAN", "program": "dft", "energy_above_hull_meV_per_atom": 37, "band_gap_eV": 2.21, "band_gap_with_spin_orbit_eV": 2.21, "magnetic_order": "none"}, "notes_on_the_results": {"notes": ["On 64 k-points, with the screening and the empty bands cut off at 100 eV, G₀W₀'s gap is an unconverged 3.26 eV between the final edge states. Extrapolating the mesh, from 32 and 64 points, changes that by 0.00 eV. The DFT code's own correction for the incomplete basis, taken from two further runs on that finer mesh, one without it and one with it and with the program's own choice of bands and screening cutoff, changes it by +0.02 eV. The numerical error is about ±0.25 eV, mostly from the basis. The basis's share of that error isn't measured for this crystal, but is taken as 40% of the correction, and at least 0.25 eV.", "The compact d levels of Ti converge very slowly with the basis in GW, so where they form a band edge, the gap rests on the DFT code's correction for that basis, and may be off by a few tenths of an eV. Its accuracy isn't established for Ti, where the error may be larger.", "Spin–orbit coupling changes r²SCAN's gap by under 0.02 eV.", "As is usual, this G₀W₀ takes only the self-energy's diagonal, and linearises the quasiparticle equation. The weights Z are from the runs without the basis correction.", "The DFT code gives the quasiparticle levels and their correction for the basis, and our own scripts extrapolate them in k-points and interpolate them onto a denser mesh of k-points."]}, "run_times": {"this_property": ["G₀W₀@r²SCAN quasiparticle energies with their ground state (12 atoms, 32 k-points, 344 bands, 100 eV screening cutoff): 23 s on 4 vCPUs (AMD EPYC).", "G₀W₀@r²SCAN quasiparticle energies with their ground state (12 atoms, 4×4×4 k-mesh, 344 bands, 100 eV screening cutoff): 18 s on 16 vCPUs (AMD EPYC).", "r²SCAN single point with band energies (12 atoms, 4×4×4 k-mesh, bands at 14 k-points): 7 s on 4 vCPUs (AMD EPYC).", "G₀W₀@r²SCAN quasiparticle energies without the basis correction, with their ground state (12 atoms, 4×4×4 k-mesh, 344 bands, 100 eV screening cutoff): 49 s on 4 vCPUs (Intel Xeon).", "G₀W₀@r²SCAN quasiparticle energies with the basis correction, with their ground state (12 atoms, 4×4×4 k-mesh, 262 bands, 100 eV screening cutoff): 60 s on 4 vCPUs (Intel Xeon).", "r²SCAN+SOC single point with band energies (12 atoms, 4×4×4 k-mesh, with a search for the band edges over many further k-points): 8 s on 16 vCPUs (AMD EPYC).", "Together these used 16 vCPU-minutes."]}}